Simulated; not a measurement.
{"formula": "Ga2SiTe", "space_group": "I-42d", "property": "piezoelectric response", "method": {"name": "r²SCAN+rVV10, from the Berry phases and stresses of strained cells, the Born charges and the vibrations at Γ, at 0 K, with the response to a field in r²SCAN", "program": "dft", "known_error": "In our tests of r²SCAN on three crystals like wurtzite, d₃₃ was 2 to 20% from the measured one, and a soft crystal's coefficients, or those whose electrons' and atoms' parts largely cancel, can be much further off."}, "notes": ["The coefficients are the independent ones of one domain, in Voigt's notation, with x along a and y in the plane of a and b. e is for a held strain, and d for a free crystal.", "The values leave out spin–orbit coupling.", "The remaining notes are on the crystal's structure and ground state.", "Without spin–orbit coupling, a narrow gap in r²SCAN+rVV10 of a compound of Sb, Te, Hg or Tl can be too wide as well as too narrow.", "With spin–orbit coupling a gap in r²SCAN+rVV10 is usually too narrow, so it needn't be nearer the real one than the gap without."], "values": {"largest_longitudinal_e_C_per_m2": 0.35, "largest_longitudinal_d_pC_per_N": 3.9, "largest_shear_d_pC_per_N": 7.5, "size_of_hydrostatic_d_pC_per_N": 0.0, "largest_longitudinal_g_mV_m_per_N": 30.2, "largest_thickness_coupling_k2_percent": 0.8, "largest_shear_thickness_coupling_k2_percent": 1.7, "largest_clamped_film_e31f_C_per_m2": 0.33, "largest_harvesting_figure_GPa": 0.9, "e_C_per_m2": {"e14": 0.29, "e36": 0.33}, "d_pC_per_N": {"d14": 6.5, "d36": 7.5}, "elastic_constants_GPa": {"C11": 92.4, "C12": 43.3, "C13": 42.3, "C33": 96.1, "C44": 45.0, "C66": 44.8}}, "structure": {"cell": {"a": 5.882, "c": 11.786}, "sites": [["Ga", "8d", 0.2003, 0.25, 0.125], ["Si", "4a", 0, 0, 0], ["Te", "4b", 0, 0, 0.5]], "relaxed_in": "r²SCAN+rVV10", "starting_structure": "a calculated one from the Alexandria database"}, "ground_state": {"method": "r²SCAN+rVV10", "program": "dft", "energy_above_hull_meV_per_atom": 28, "magnetic_order": "none"}, "notes_on_the_results": {"notes": ["The longitudinal e is largest in size along (x, y, z) = (0.58, 0.58, 0.58), at +0.35 C/m². Of that, +0.83 comes from the electrons with the atoms held, and −0.48 from the atoms' shifts.", "A plate's most nearly longitudinal thickness vibration has a coupling k² of up to 0.8%, with the plate's normal along (x, y, z) = (0.58, 0.58, 0.58). Along it, the static permittivity with the cell held is 14.5, and the stiffness against stretching is 120 GPa. A shear thickness vibration's k² is up to 1.7%, with the normal along (x, y, z) = (0.70, 0.00, 0.71). Its motion is along (x, y, z) = (0.00, 1.00, 0.00), with an e of 0.31 C/m² in size and a stiffness at zero field of 44.9 GPa. The static permittivity along that normal is 14.4.", "In a film that its substrate holds in the plane, the transverse coefficient e₃₁,f, which is the charge on its faces for a stretch in the plane, is up to 0.33 C/m² in size, with the film's normal along c. With that normal, e₃₁,f is −0.33 C/m² for a stretch along (x, y, z) = (0.71, −0.71, 0.00), against +0.33 for one across that. Of the −0.33, −0.73 comes from the electrons with the atoms held, and +0.40 from the atoms' shifts, to which the vibration at 160 cm⁻¹ (63% Ga and 37% Te, by kinetic energy) gives +0.21. The harvesting figure e₃₁,f²/ε is up to 0.9 GPa, with the normal along c, where the film's relative permittivity is 14.0.", "In size, the largest longitudinal d is 3.9 pC/N, along (x, y, z) = (0.58, 0.58, 0.58). The largest voltage coefficient g of a plate with electrodes on its faces, which is d over the free crystal's permittivity, both along its normal, is 30.2 mV m/N, along (x, y, z) = (0.57, 0.57, 0.58). The largest shear coefficient of any cut is 7.5 pC/N in size, with the field along c, and the shear in the plane normal to the field. The crystal isn't polar, so an equal pressure on all sides gives no polarisation."]}, "run_times": {"this_property": ["r²SCAN+rVV10 finite-difference Γ-point phonons with their ground state (8 atoms, 147 k-points): 37 s on 16 vCPUs (AMD EPYC).", "r²SCAN DFPT permittivity and Born charges with their ground state (8 atoms, 147 k-points, 8×8×8 k-mesh for the density and further k-points of its own for the field's response): 2.3 min on 4 vCPUs (AMD EPYC 9R45).", "r²SCAN+rVV10 single point with Berry-phase polarisation, 5 runs (8 atoms, 6×6×6 k-mesh): 43 to 83 s each on 4 vCPUs (AMD EPYC), summing to 5.1 min.", "Together these used 39 vCPU-minutes."]}}